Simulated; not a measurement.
{"formula": "AsP5", "space_group": "Cm", "property": "point defect", "of": {"defect": "Ge on P's site", "site": ["P", "2a", 0.0369, 0, 0.4886]}, "method": {"name": "r²SCAN+rVV10 supercell at one k-point, searched from several starting structures in PBEsol, corrected for its size, and set against HSE06's band edges", "program": "VASP 6.6.1, with our DFT code for the band edges and the permittivity, and pydefect 0.10.1 for the correction", "known_error": "Twenty-four acceptors' levels were 0.26 eV from measured ones on average, and mostly too deep; formation energies were 0.5 eV off for Schottky and Frenkel pairs, nearly all in halides, and a like calculation of neutral oxygen vacancies was 0.8 eV off."}, "notes": ["Only the nearest neighbours are listed, so longer bonds may be left out."], "caution": "Some of these results are doubtful; see the notes after them.", "structure": {"cell": {"a": 10.765, "b": 3.351, "c": 8.118, "beta": 121.87}, "sites": [["As", "2a", 0, 0, 0], ["P", "2a", 0.0369, 0, 0.4886], ["P", "2a", 0.2589, 0, 0.1387], ["P", "2a", 0.4263, 0, 0.7675], ["P", "2a", 0.6025, 0, 0.701], ["P", "2a", 0.7919, 0, 0.3449]], "relaxed_in": "r²SCAN+rVV10", "starting_structure": "a calculated one from the Alexandria database"}, "values": {"host_band_gap_eV": 0.77, "stable_charges": [0, -1], "transition_levels": [{"charges": "0/-1", "above_valence_band_eV": 0.05, "below_conduction_band_eV": 0.72, "kind": "shallow acceptor"}], "formation_energy_with_fermi_level_at_valence_band_top_eV": {"0": 0.71, "-1": 0.76}, "formation_energy_with_fermi_level_in_mid_gap_eV": 0.37, "growth_for_these_energies": {"favours_the_defect": "most", "chemical_potentials_from_elements_at_0_K_eV": {"Ge": -0.18, "P": 0.0}, "in_equilibrium_with": ["the phases into which the crystal would decompose, in its place", "elemental As", "elemental P", "solid GeAs₂ from the Materials Project"]}}, "ground_state": {"method": "r²SCAN+rVV10", "program": "our DFT code", "energy_above_hull_meV_per_atom": 30, "magnetic_order": "none"}, "notes_on_the_results": {"notes": ["Charges from +1 to −1 were calculated, in a supercell of 48 atoms whose images lie 10.5 Å apart. There, at one mean-value k-point, away from Γ, VASP relaxed nine defect structures with PBEsol, and then, with r²SCAN+rVV10, the best at each charge that the defect held. A relaxation stops, often at its first step in the second functional, once it is predicted to gain under 4 meV more in the first or 8 meV in the second, and that gain is counted. One that runs out of steps may have up to 50 meV left. The size correction (after Kumagai and Oba) uses a static permittivity of 8.3 to 12.9 by axis, from our DFT code's perturbation theory with r²SCAN. That functional gives this crystal a direct gap of only 0.41 eV, so the permittivity is a rough one, from a coarse k-mesh that avoids the points of high symmetry. Of three sites it is on the one that is lowest at a charge of −1, by 0.01 and 0.01 eV in PBEsol. Its other charges were started only there, and on another site its levels may differ. Of the five sites that P has, only three were calculated.", "Aligned by the mean electrostatic potential, HSE06's valence-band top lies 0.20 eV below r²SCAN+rVV10's, and its conduction-band bottom 0.16 eV above r²SCAN+rVV10's, whose gap is 0.42 eV with the supercell's settings. Unless it is said below, a deep level stays put while those edges move, so its depth changes by that edge's shift.", "The level (0/−1) is shallow: no deeper state of its hole was found by a search that began in PBEsol, and a hydrogen-like model with a calculated band mass of 0.46 free-electron masses binds it by roughly 0.053 eV.", "At a charge of −1, it has 3 P at 2.41 to 2.47 Å, where P had 3 P at 2.24 Å, and lies 0.3 Å off the site.", "These energies put the crystal 30 meV per atom above its competing phases of other formulas, so it is taken as level with them, which narrows the chemical potentials' range or fixes them.", "With the Fermi level less than 0.01 eV below the conduction-band bottom its energy is below zero, so it would form until it had pushed the Fermi level back.", "The remaining notes are on the crystal's structure and ground state.", "In r²SCAN+rVV10, a gap as narrow as this crystal's is often half the real one, or less."]}, "run_times": {"this_property": ["Our DFT code, r²SCAN single point, 2 runs (6 atoms): 6 s (81 k-points) and 12 s (300 k-points) on 4 vCPUs (AMD EPYC).", "Our DFT code, r²SCAN single point with band energies (6 atoms, 200 k-points, bands at 285 k-points): 12 s on 16 vCPUs (AMD EPYC).", "Our DFT code, r²SCAN single point with band energies (6 atoms, 200 k-points, bands at 16 k-points): 11 s on 4 vCPUs (AMD EPYC).", "Our DFT code, HSE06 single point with band energies (6 atoms, 135 k-points, bands at 5 k-points): 1.9 min on 16 vCPUs (Intel Xeon).", "Our DFT code, r²SCAN single point with band energies (6 atoms, 144 k-points, bands at 4 k-points): 5 s on 4 vCPUs (AMD EPYC).", "Our DFT code, r²SCAN DFPT permittivity and Born charges with their ground state (6 atoms, 81 k-points): 38 s on 16 vCPUs (AMD EPYC).", "Our DFT code, r²SCAN DFPT Γ-point phonons with their ground state (6 atoms, 81 k-points): 2.4 min on 16 vCPUs (AMD EPYC).", "pydefect, finite-size charge corrections, 8 runs: 2 to 3 s each on 4 vCPUs (AMD EPYC), summing to 19 s.", "Its runs, timed or not, include those on the perfect crystal, and any on an element, but not those behind its hull of competing phases."]}}